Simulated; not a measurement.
{"title": "Dissociative adsorption, on bare β-Si₃N₄(0001): H₂S dissociates at a bond to H", "sort": "dissociative adsorption", "process": "Steps of this sort occur in chemical vapour and atomic layer deposition. These molecules and this surface are one of many combinations that were calculated for comparison, and need not be a working process.", "equation": "H₂S → SH* + H*", "notation": "A star marks what is bound to the surface.", "surface": "bare β-Si₃N₄(0001)", "molecules": ["H₂S, hydrogen sulfide"], "series": [{"series": "on several surfaces: H₂S dissociates at a bond to H", "what_changes": "the surface", "here": "bare β-Si₃N₄(0001)"}, {"series": "on bare β-Si₃N₄(0001): HY dissociates at a bond to H", "what_changes": "the molecule HY", "here": "H₂S"}], "method": {"slab": "The slab was cut from the bulk crystal, with five atomic planes. Its lowest layers are held at the bulk's places, and their cut bonds are capped with H. Its top was annealed with the learned potential PET-MAD-S 1.6, and r²SCAN+rVV10 then chose among several forms. The cell has r²SCAN+rVV10's own lattice constants. This is the cleaved face, whose threefold Si and twofold N atoms have states in the gap. The crystal's own narrow channels run straight through the slab, to its held back. For this record DFT relaxed all but the 60 held atoms of the slab's 123 (Si₄₅N₆₀H₁₈), in a periodic cell of 13.16 by 13.16 Å at 120° (1.50 nm²) that is 22.5 Å high. Any DFT that went into making the slab beforehand, as for its lattice constants, was done in our DFT code, another plane-wave PAW code.", "dft": "Plane-wave PAW DFT in VASP 6.6.1, with a cutoff of 500 eV, the Γ point alone, Gaussian smearing of 0.01 eV and a dipole correction. Each gas is one molecule in a box, at the same cutoff. The PAW datasets are VASP's H_GW, N_GW_new, S_h and Si, whose projectors are applied in real space on slabs. Structures were converged on r²SCAN+rVV10's own forces, to 0.03 eV/Å unless a doubt says otherwise, by our optimiser, in which a learned potential only chooses the next point. Each energy is then a single point from a fresh start, with its total moment held at a whole number. Where a closed shell on a slab had orbitals that polarise easily, or a narrow gap, a start with opposed moments was tried too, and a triplet if that won, if the gap was narrow or, in r²SCAN+rVV10, if one atom had filled and empty levels close together. A molecule with a small gap was tried at other total moments. Other methods began from r²SCAN+rVV10's moments, and on a slab kept an open shell's total. The lowest state is given, and that search can miss a lower one. The values in HSE06-D3(BJ), rev-vdW-DF2 and RPBE are such single points on r²SCAN+rVV10's structures, and not those methods' own minima or saddles. RPBE has no dispersion term, so can put a state that dispersion binds, as it does a large adsorbed molecule, far too high. Short launches in RPBE start each run, seed its spins, and print the charges of r²SCAN+rVV10's orbitals, which they then hold still. Their energies and forces, of which VASP can warn, aren't used.", "search": "Paths were searched with the potential PET-MAD (PET-MAD-S 1.6, learned from r²SCAN without spin), with D3(BJ) added. From 6 choices of reacting atoms it relaxed 201 poses with the bonds half made, tried to climb from 21 of them to saddles, and drove the bonds from 20 other starts, and found 13 paths, repeats included. The choices were of these sorts: with the molecule's H brought to an N atom bonded to two Si, and its S to a Si atom bonded to three N, across the bond between those; with the molecule's H brought to an N atom bonded to two Si, and its S to a Si atom bonded to three N; with the molecule's H brought to an N atom bonded to three Si, and its S to a Si atom bonded to three N, across the bond between those; with the molecule's H brought to an N atom bonded to three Si, and its S to a Si atom bonded to three N. A second learned potential made 134 further searches for saddles and relaxed 200 poses of the adsorbed gas. One of the lowest paths was then tried in DFT. A lower path, or another reaction altogether, may exist. Any barrier between the gas and the path's start wasn't searched for in DFT.", "zero_point_terms": "They are harmonic, from the vibrations of 10 atoms at and around the reacting bonds, with all the others held. Each is for r²SCAN+rVV10's own states, and needn't suit a method whose value is between others. DFT's are from central differences of 0.03 Å, which soften the turning of an X–H, so that a free H₂'s or HF's reads up to about 200i cm⁻¹. "}, "known_errors": ["This sort of step missed our check against measurements. Against 2 measured activation energies of water's and methanol's sticking on Si(001), with zero-point terms added, r²SCAN+rVV10 was off by 0.45 eV on average (123% of their mean size), and too low in each. On the same structures the error was 0.27 eV (74%) in HSE06-D3(BJ), 0.33 eV (92%) in rev-vdW-DF2, 0.15 eV (40%) in RPBE. An apparent activation energy of sticking is only a rough measure of the saddle's energy from the gas. No precursor was checked. These checks, and any counts of repeated searches, are from calculations in our DFT code, another code. On our DFT code's structures for 81 cases, VASP's barriers and energies differed from that code's by a mean 0.016 eV in r²SCAN+rVV10 (1.4% of their mean size), by 0.009 eV or less in HSE06-D3(BJ) and RPBE (under 1%), and by 0.031 eV in rev-vdW-DF2 (3%). In the 38 quickest of 64 cases that were repeated whole, r²SCAN+rVV10's values differed by a median 0.013 eV (1%). But three of those searches ended with another path or site, and had values up to fourfold, or 1.5 eV, apart.", "In 97 random steps of this kind, searched with one potential, a second search with twice the tries found a path more than 0.1 eV lower, or one with no barrier, in 16, where barriers averaged 0.9 eV. Three slower ones hadn't ended, and neither search can find a mechanism that wasn't among its routes.", "In our DFT code, a finer k-mesh moved barriers and reaction energies by under 0.01 eV on average (under 1%), and by 0.17 eV at most.", "Energies are electronic ones, extrapolated to no smearing, with no zero-point, thermal or entropy terms and no spin–orbit coupling. They hold for this slab and coverage, and the slab's size wasn't varied for this case."], "reacting_bonds": {"site_and_mechanism": "with the molecule's H brought to an N atom bonded to two Si, and its S to a Si atom bonded to three N", "bonds_to_form": ["H125–N101", "S124–Si86"], "bonds_to_break": ["H125–S124"]}, "outcome": "No barrier was found along this path. DFT followed it downhill to the reacted state. It starts 0.42 eV below the reactants apart, with the gas's nearest atom 2.9 Å from one of the surface's. The gas can also stay whole, as the adsorbed complex, and the barrier from that is unknown.", "values": [{"quantity": "barrier from the path's start to its end", "definition": "No saddle was found, in r²SCAN+rVV10. The other methods didn't test that.", "eV": {"r²SCAN+rVV10": 0.0}}, {"quantity": "adsorption energy", "definition": "The energy of the adsorbed complex less that of the reactants apart. It's negative where the gas binds, before it reacts. Only places near the reacting sites were searched.", "eV": {"r²SCAN+rVV10": -1.55, "HSE06-D3(BJ)": -1.63, "rev-vdW-DF2": -1.46, "RPBE": -0.88}, "agreement": "The slab's 3 methods with dispersion agree on the sign, and span 0.17 eV, or 11% of r²SCAN+rVV10's value. RPBE, without dispersion, has the same sign as r²SCAN+rVV10.", "zero_point_term_to_add_eV": {"r²SCAN+rVV10": 0.12}}, {"quantity": "reaction energy", "definition": "The energy of the path's end less that of the reactants apart. It's negative where the step releases energy. The product is the minimum in which this path ends, and may not be the lowest.", "eV": {"r²SCAN+rVV10": -2.88, "HSE06-D3(BJ)": -2.99, "rev-vdW-DF2": -2.72, "RPBE": -2.12}, "agreement": "The slab's 3 methods with dispersion agree on the sign, and span 0.27 eV, or 9% of r²SCAN+rVV10's value. RPBE, without dispersion, has the same sign as r²SCAN+rVV10.", "zero_point_term_to_add_eV": {"r²SCAN+rVV10": 0.18}}, {"quantity": "reaction energy to the lowest product found", "definition": "The same equation's energy, to the lowest product of a separate search over sites and conformers, which a learned potential proposed and DFT relaxed. No path to that product was calculated. This case's series take this value. Its route or site, before it relaxed: with the molecule's H brought to an N atom bonded to two Si, and its S to a Si atom bonded to three N, across the bond between those. In it Si89 is bonded to N101, N83, N95 and S124; N101 is bonded to H125, Si65 and Si89; S124 is bonded to H126 and Si89; H125 is bonded to N101.", "eV": {"r²SCAN+rVV10": -3.38, "HSE06-D3(BJ)": -3.52, "rev-vdW-DF2": -3.16, "RPBE": -2.59}, "agreement": "The slab's 3 methods with dispersion agree on the sign, and span 0.36 eV, or 11% of r²SCAN+rVV10's value. RPBE, without dispersion, has the same sign as r²SCAN+rVV10."}], "notes": ["HSE06-D3(BJ)'s exact exchange is on VASP's coarser grid (PRECFOCK = Fast). "], "states": {"about": "All of these are r²SCAN+rVV10's, unless a key names another method. An atom's number is its place in the cell, and a bonded neighbour is any atom within about 1.3 times the sum of the covalent radii, which at a saddle can be a mere contact. Energies count from the surface before the step, with any arriving gas far away. Stiff vibrations are the harmonic ones above 1300 cm⁻¹, of the atoms around the reacting bonds alone. A slab's gap and edges are those of the whole thin slab at its k-points, surface states and underside included, so they aren't the material's own. Where a molecule has no bound empty level, its LUMO is a state of its box. The dipole is the whole cell's, and is positive where its positive end is on top. Bader's charges are from VASP's smooth valence density, in basins that critic2 found, and in tests lay up to 0.23 e from those of our DFT code (about 6% of Si's, and 10% of H's). ", "in_order": [{"state": "the surface before the step", "is": "a minimum", "bonded_neighbours_Å": {"Si86": "N97 1.60, N80 1.70, N95 1.74", "N101": "Si89 1.60, Si65 1.68"}, "bader_charges_e": {"Si86": 2.91, "N101": -2.15}, "gap_eV": {"r²SCAN+rVV10": 2.87, "HSE06-D3(BJ)": 3.77}, "band_edges_from_the_vacuum_eV": {"r²SCAN+rVV10": {"highest_filled": -6.21, "lowest_empty": -3.34}, "HSE06-D3(BJ)": {"highest_filled": -6.76, "lowest_empty": -2.99}}, "dipole_e_Å": -1.15}, {"state": "the arriving gas", "is": "a molecule of H₂S", "lengths_Å": {"H125–S124": 1.34}, "stiff_vibrations_per_cm": [2692, 2705], "bonded_neighbours_Å": {"S124": "H125 1.34, H126 1.34", "H125": "S124 1.34"}, "bader_charges_e": {"S124": 0.12, "H125": -0.06}, "homo_lumo_gap_eV": {"r²SCAN+rVV10": 6.15, "HSE06-D3(BJ)": 6.45}}, {"state": "the adsorbed complex", "is": "a minimum off the path, the lowest that was found with the gas whole, which may lie at another site", "energy_eV": -1.55, "lengths_Å": {"H125–S124": 1.35, "S124–Si89": 2.31, "S124–N99": 2.71}, "stiff_vibrations_per_cm": [2559, 2652], "bonded_neighbours_Å": {"Si89": "N101 1.62, N83 1.73, N95 1.79, S124 2.31", "N99": "Si85 1.60, Si72 1.70", "S124": "H125 1.35, H126 1.36, Si89 2.31", "H125": "S124 1.35"}, "bader_charges_e": {"Si89": 2.96, "N99": -2.15, "S124": 0.06, "H125": 0.03, "sum over the atoms from the gas": 0.07}, "gap_eV": {"r²SCAN+rVV10": 2.68, "HSE06-D3(BJ)": 3.57}, "dipole_e_Å": -0.58, "other_bonds_since_the_reactants": "Si89–S124 formed"}, {"state": "the path's start", "is": "no minimum, but the point from which DFT's free relaxation began, as the potential's search placed it", "energy_eV": -0.42, "lengths_Å": {"H125–N101": 2.85, "S124–Si86": 3.56, "H125–S124": 1.34}}, {"state": "the path's end", "is": "a minimum", "energy_eV": -2.88, "lengths_Å": {"H125–N101": 1.03, "S124–Si86": 2.15, "H125–S124": 2.48}, "stiff_vibrations_per_cm": [2619, 3269], "bonded_neighbours_Å": {"Si86": "N97 1.63, N80 1.78, N95 1.87, S124 2.15", "N101": "H125 1.03, Si89 1.67, Si65 1.76", "S124": "H126 1.35, Si86 2.15", "H125": "N101 1.03"}, "bader_charges_e": {"Si86": 2.95, "N101": -2.01, "S124": -0.6, "H125": 0.5, "sum over the atoms from the gas": -0.17}, "gap_eV": {"r²SCAN+rVV10": 2.46, "HSE06-D3(BJ)": 3.32}, "dipole_e_Å": -1.08}]}, "structures": {"about": "Positions in Å of the reacting groups and the atoms that hold them, with the vacuum along +z. The slab is periodic in its plane, so two bonded atoms may be printed a cell apart. The minima and saddles are r²SCAN+rVV10's.", "the path's start": "Si65 5.09 9.17 11.64; N80 2.02 9.04 11.57; Si86 1.35 9.92 12.87; Si89 3.87 11.36 12.79; N95 2.20 11.40 13.26; N97 -0.24 9.98 13.05; N101 4.66 9.99 13.05; S124 2.63 8.92 16.04; H125 3.89 8.91 15.57; H126 2.86 10.02 16.77", "the path's end": "Si65 5.11 9.15 11.56; N80 2.00 9.01 11.60; Si86 1.33 9.71 13.10; Si89 3.74 11.44 12.77; N95 2.14 11.38 13.25; N97 -0.28 9.94 13.03; N101 4.64 10.05 12.99; S124 2.14 8.74 14.84; H125 4.24 9.43 13.71; H126 1.98 9.89 15.53"}, "run_times": ["search for the step's paths with the learned potential PET-MAD and D3(BJ) (126 atoms): 3,945 s on 16 vCPUs (AMD EPYC).", "first guesses at the step's saddles with the learned potential PET-MAD and D3(BJ) (126 atoms): 383 s on 16 vCPUs (AMD EPYC).", "searches for saddles and their ends with a learned potential, and not DFT, 3 runs (126 atoms): 9 to 141 s each on one shared H100.", "turning groups about their bonds, with no energies: 4 s on 4 vCPUs (AMD EPYC).", "relaxations with a learned potential, and not DFT, 2 runs (126 atoms): 28 to 65 s each on one shared H100.", "checks of the proposed structures with the learned potential PET-MAD and D3(BJ), 2 runs (126 atoms): 21 to 191 s each on 8 vCPUs (AMD EPYC, Intel Xeon).", "r²SCAN+rVV10 relaxation in VASP, with the learned potential PET-MAD choosing the steps, 7 runs (123 to 126 atoms): 290 to 1,258 s each on 32 vCPUs (AMD EPYC, Intel Xeon).", "r²SCAN+rVV10 single point in VASP, after a rough start in RPBE, 9 runs (123 to 126 atoms): 217 to 523 s each on 32 vCPUs (AMD EPYC, Intel Xeon).", "r²SCAN+rVV10 relaxation of a molecule in VASP, with the learned potential PET-MAD choosing the steps (3 atoms): 68 s on 8 vCPUs (AMD EPYC).", "r²SCAN+rVV10 single point of a molecule in VASP, after a rough start in RPBE (3 atoms): 72 s on 8 vCPUs (AMD EPYC).", "r²SCAN+rVV10 search for saddles and their ends in VASP, with the learned potential PET-MAD choosing the steps (126 atoms): 1,372 s on 32 vCPUs (AMD EPYC).", "search for the lowest product with the learned potential PET-MAD and D3(BJ) (126 atoms): 374 s on 16 vCPUs (AMD EPYC).", "rev-vdW-DF2 single point in VASP, after a rough start in RPBE, 4 runs (123 to 126 atoms): 194 to 205 s each on 16 vCPUs (AMD EPYC, Intel Xeon).", "RPBE single point in VASP, after a rough start in RPBE, 4 runs (123 to 126 atoms): 209 to 216 s each on 16 vCPUs (AMD EPYC).", "HSE06-D3(BJ) single point in VASP, after a rough start in RPBE, 4 runs (123 to 126 atoms): 421 to 534 s each on 32 vCPUs (AMD EPYC, Intel Xeon).", "rev-vdW-DF2 single point of a molecule in VASP, after a rough start in RPBE (3 atoms): 44 s on 8 vCPUs (Intel Xeon).", "RPBE single point of a molecule in VASP, after a rough start in RPBE (3 atoms): 30 s on 8 vCPUs (Intel Xeon).", "HSE06-D3(BJ) single point of a molecule in VASP, after a rough start in RPBE (3 atoms): 36 s on 8 vCPUs (Intel Xeon).", "r²SCAN+rVV10 force constants by finite differences in VASP, 3 runs (123 to 126 atoms): 3,823 to 5,257 s each on 32 vCPUs (AMD EPYC, Intel Xeon).", "r²SCAN+rVV10 force constants by finite differences in VASP (3 atoms): 723 s on 8 vCPUs (Intel Xeon)."]}